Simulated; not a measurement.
{"formula": "AgFeSe2", "space_group": "I-42d", "property": "the band gap as a Kohn–Sham gap plus an explicit derivative discontinuity", "method": {"name": "the GLLB-SC potential, starting from the crystal as relaxed in r²SCAN", "program": "GPAW 26.7.0", "run_in": "GLLB-SC", "in_general": "Kuisma and colleagues' potential (2010) models exact exchange, and jumps when an electron is added. It runs self-consistently on the ground state's structure, in any antiferromagnetic order, without spin–orbit coupling. Against measured gaps (Tran and Blaha's list, 2017), at measured cells, ours err by 0.35 eV without bias for 29 common s–p semiconductors. They average 0.8 eV too high for 19 wide-gap insulators, and 0.9 too low for four copper(I) compounds. GPAW gives the levels and the discontinuity, and our own scripts find the band edges. Any check in JDFTx uses pseudopotentials from an atomic solver of our own, since it can't read GPAW's files.", "caveats": ["GLLB-SC is erratic for antiferromagnets. In our tests Fe₂O₃'s gap lay 2.8 eV over the measured one, and those of MnO, Cr₂O₃, CoO and NiO 0.3 to 1.3 under."]}, "notes": ["GLLB-SC is erratic for antiferromagnets. In our tests Fe₂O₃'s gap lay 2.8 eV over the measured one, and those of MnO, Cr₂O₃, CoO and NiO 0.3 to 1.3 under. Where a second program found a gap too, that differed from GPAW's by up to 0.9 eV."], "caution": "Some of these results are doubtful; see the notes after them.", "values": {"band_gap_in_GLLB-SC_in_eV": 1.85, "excess_of_the_least_direct_gap_over_the_band_gap_in_GLLB-SC_in_eV": 0.28}, "structure": {"cell": {"a": 5.924, "c": 10.952}, "sites": [["Ag", "4a", 0, 0, 0], ["Fe", "4b", 0, 0, 0.5], ["Se", "8d", 0.2891, 0.25, 0.125]], "relaxed_in": "r²SCAN", "starting_structure": "a calculated one from the Alexandria database"}, "notes_on_the_results": {"notes": ["Band gap in GLLB-SC, by GPAW, on the structure and in the magnetic order that r²SCAN gave: 1.85 eV, indirect, from the zone-boundary point k = (0.5, 0.5, 0) to the zone-boundary point k = (0, 0, 1). The least direct gap is 2.13 eV, at a point near k = (0.64, 0, 0). It began from free atoms with the ground state's moments, so a shell that has a choice of orbitals may have filled others than the ground state's. Here k is in the reciprocal axes of the conventional cell.", "The Kohn–Sham levels lie 1.47 eV apart, and the derivative discontinuity raises the empty ones by 0.38 eV.", "Band gap in r²SCAN itself, by our DFT code in the ground state: 0.68 eV, indirect, from the zone-boundary point k = (0.5, 0.5, 0) to the zone-boundary point k = (0, 0, 1).", "Moments within atomic spheres in GLLB-SC: Fe 4.08 μB (r²SCAN has 3.45)."], "on_the_method": {"caveats": ["The least direct gap is 2.13 eV, at a point near k = (0.64, 0, 0). It began from free atoms with the ground state's moments, so a shell that has a choice of orbitals may have filled others than the ground state's."]}}, "run_times": {"this_calculation": ["GPAW, GLLB-SC ground state and band-edge search (8 atoms, 5×5×5 k-mesh, spin-polarised): 3.9 min on 16 vCPUs (Intel Xeon)."]}}